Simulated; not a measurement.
{"material": "amorphous SiO₂/largely crystalline HfO₂ with an oxide layer of 75% Ge and 25% Pa", "family": "dipole layers between amorphous silica and largely crystalline hafnia", "design": {"dopant": "Pa", "codopant": "Ge", "share": 75}, "added_cations_1e14_per_cm2": {"Ge": 5.44, "Pa": 1.81}, "method": "Learned potentials made this structure. NEP89 quenched the two films, and PET-MAD relaxed them, and then, with every mass set to 25 u, melted the middle of the stack at 5000 K, held it at 3200 K for 4.5 ps, cooled it to 1400 K in 9 ps and then to 100 K, and relaxed it. r²SCAN at 500 eV (PAW, Γ point, dipole correction) then relaxed it for up to 12 steps, towards 0.12 eV/Å. Atoms tagged 0 stayed where the potentials put them, and those tagged 2 moved as one body. The undoped stacks' and crystalline oxides' values were calculated beforehand in the DFT code, with the same PAW files. A threshold shift is the vacuum step of a blank, which is the same stack with a layer of HfO₂, less this stack's.", "check_against_measurements": "This method missed its check: for six elements, differences between mean shifts were 0.32 V off, where 0.25 was allowed and predicting no change gives 0.44. That supports a large change's direction, and not its size. The other quantities are unchecked. No measured shift was compared for Ge. No measured shift was compared for Pa.", "limits": "There is no silicon channel, gate metal or fixed charge, and the layer was put at the interface by hand. The potentials have no explicit long-range electrostatics. PET-MAD's energies favour large dipoles more than r²SCAN's do, so it probably exaggerates differences between layers. The slab's free faces can set its gap. The melt's height is fixed by an assumed volume for each oxide, which the added thickness mostly repeats.", "note": "This is one small glass. Its step scatters from glass to glass by 0.6 to 1.2 V, depending on the layer, so only the mean of many is a prediction. A state's shares are as the DFT code divides it among the atoms, and another division would give other shares.", "zero_of_the_shifts": "The blank only adds HfO₂ to HfO₂, which should shift nothing, yet its vacuum step lies 0.26 ± 0.05 V from that of the stack with no layer, for an unknown cause. So the zero of these shifts is unsure by about that much, and those from the blank were mostly more negative than the measured ones. This layer's mean shift is negative from the blank and positive from the stack with no layer, so the calculation doesn't show which way it moves a threshold.", "threshold_shift_of_all_cells_V": {"mean": -0.126, "standard_error": 0.066, "cells": 125, "mean_from_the_stack_with_no_layer": 0.135}, "r2SCAN": {"vacuum_step_hafnia_less_silica_eV": -1.364, "slab_gap_eV": 2.571, "highest_filled_state_shares": {"O": 0.95, "Si": 0.0, "Hf": 0.04, "Ge": 0.0, "Pa": 0.0}, "lowest_empty_state_shares": {"O": 0.08, "Si": 0.0, "Hf": 0.0, "Ge": 0.0, "Pa": 0.91}, "threshold_shift_V": -0.281, "largest_force_left_eV_per_angstrom": 0.102, "dopants": {"Ge": {"effective_coordination_number": 4.13, "oxygen_bond_angstrom": 1.773, "share_of_its_oxygens_on_Si": 0.26, "share_of_its_oxygens_on_Hf": 0.57}, "Pa": {"effective_coordination_number": 4.75, "oxygen_bond_angstrom": 2.165, "share_of_its_oxygens_on_Si": 0.4, "share_of_its_oxygens_on_Hf": 0.4}}, "Si_O_Si_bridges": 43, "oxygens_on_one_Si": 10, "O_O_bonds": 0}, "structure_from_the_learned_potentials": {"cell_angstrom": [10.5, 10.5, 29.0], "elements": "O O O O O O Si Si Si O O O Si O Si Si Si Si O O O O O Si O O O Si O O Si O O O Si O O O Si O O Si O O O O O Si Si O Si O O O O O Si O O Si O Si O Si Si Si O O Si O O O O Hf Hf O Hf Hf O O Hf O O O Hf O O O O O O O Hf O Hf O O O O O Hf Hf O O O Hf Hf Hf O Hf O Hf O O O Hf O Hf O O O O O Hf O O O O O Hf O O Hf O Hf O O O Hf O O Hf Hf O Ge O O Ge O O O Ge Ge Pa Pa O O Ge O O O O O O O O Ge O O", "tags": "1100110000001101000110000111010110110110110000010000101110000101010101111222211212222121212221212122212221121111211212122121111222121111111122121111111111111111111111111", "positions_angstrom": [[8.806, 7.224, 12.404], [2.778, 5.649, 10.603], [2.245, 6.961, 5.913], [9.739, 0.756, 5.127], [1.65, 0.968, 11.086], [7.302, 10.342, 9.849], [4.377, 3.445, 6.695], [8.325, 4.834, 6.475], [2.793, 5.748, 6.842], [3.972, 4.904, 6.062], [1.731, 2.239, 8.765], [9.006, 8.667, 5.454], [4.346, 9.028, 11.516], [4.53, 6.372, 14.11], [6.05, 4.673, 8.703], [8.328, 0.552, 10.86], [5.438, 9.182, 6.531], [8.047, 7.608, 6.252], [8.058, 1.578, 6.897], [3.745, 2.451, 10.632], [3.963, 7.885, 10.449], [2.16, 9.079, 7.664], [0.265, 2.458, 6.703], [9.608, 6.411, 8.486], [4.755, 3.789, 8.255], [6.967, 3.906, 9.767], [4.254, 8.906, 14.829], [0.602, 10.24, 10.976], [3.973, 8.956, 5.856], [8.26, 4.591, 11.923], [6.451, 1.424, 6.775], [8.526, 2.162, 10.914], [3.974, 6.011, 18.713], [10.213, 9.863, 7.334], [9.245, 5.874, 11.602], [0.318, 5.691, 11.966], [1.187, 9.284, 5.256], [5.394, 5.918, 9.525], [3.903, 4.91, 13.833], [9.506, 5.06, 7.588], [9.233, 6.1, 10.001], [1.76, 5.008, 11.703], [5.422, 9.258, 8.174], [1.712, 4.614, 7.313], [3.032, 2.526, 6.581], [6.487, 8.022, 6.125], [5.645, 2.652, 6.063], [3.858, 6.474, 9.691], [9.346, 2.083, 6.037], [3.34, 6.514, 8.154], [2.411, 8.58, 6.128], [6.914, 4.845, 7.322], [5.464, 8.417, 12.592], [8.411, 7.38, 7.86], [1.052, 9.169, 9.857], [8.102, 10.364, 12.318], [2.145, 2.315, 10.348], [0.404, 7.352, 8.257], [8.251, 6.157, 5.538], [1.647, 2.975, 7.336], [6.047, 0.08, 5.971], [5.255, 7.814, 14.102], [5.942, 1.275, 8.308], [7.474, 3.345, 11.186], [10.173, 9.781, 5.713], [5.825, 10.422, 9.237], [8.738, 3.546, 5.553], [4.87, 10.271, 10.569], [0.667, 8.96, 8.278], [4.744, 4.195, 12.66], [8.03, 8.821, 17.527], [3.101, 9.482, 12.462], [7.492, 3.528, 18.247], [2.088, 4.473, 22.341], [9.086, 4.467, 22.347], [0.337, 0.331, 22.049], [0.342, 7.056, 23.442], [7.299, 8.688, 19.658], [5.514, 9.315, 20.292], [7.34, 5.582, 22.062], [9.358, 0.251, 18.369], [7.34, 0.333, 22.056], [5.591, 5.912, 23.873], [0.321, 3.053, 21.858], [3.838, 1.803, 23.442], [8.799, 7.084, 19.705], [2.087, 0.663, 23.859], [8.42, 1.403, 16.79], [5.585, 3.101, 23.827], [1.723, 9.614, 20.245], [2.097, 8.356, 23.805], [3.856, 8.305, 21.854], [0.333, 1.804, 23.441], [6.157, 6.991, 19.641], [3.846, 7.058, 23.442], [0.473, 6.742, 17.993], [9.092, 8.354, 23.819], [9.455, 3.878, 15.959], [2.092, 5.916, 23.865], [2.08, 3.103, 23.808], [5.592, 9.718, 22.338], [0.238, 8.029, 19.705], [9.088, 0.658, 23.867], [3.841, 0.333, 22.047], [5.596, 8.354, 23.817], [7.287, 2.368, 19.911], [6.73, 0.022, 16.702], [5.591, 4.467, 22.35], [3.482, 8.969, 18.478], [4.124, 3.043, 19.704], [2.109, 4.248, 20.153], [7.537, 5.509, 19.288], [5.583, 0.658, 23.865], [9.265, 1.721, 19.803], [2.767, 7.408, 16.514], [7.336, 1.804, 23.449], [5.435, 1.67, 19.929], [9.087, 9.717, 22.34], [0.373, 9.333, 18.077], [9.095, 5.911, 23.871], [3.846, 3.054, 21.861], [0.525, 1.343, 18.107], [3.844, 5.58, 22.057], [2.08, 0.025, 18.526], [4.261, 3.321, 17.747], [5.877, 4.239, 20.189], [6.73, 7.62, 14.856], [9.079, 3.101, 23.825], [7.334, 3.051, 21.864], [2.09, 9.722, 22.334], [9.177, 9.556, 20.14], [0.338, 5.579, 22.056], [4.163, 7.679, 19.845], [2.439, 1.746, 19.626], [0.6, 2.761, 19.624], [8.931, 4.31, 20.239], [1.067, 8.991, 14.861], [1.213, 5.27, 15.73], [2.107, 5.6, 18.585], [2.015, 7.005, 20.023], [0.336, 8.304, 21.856], [7.344, 7.058, 23.449], [0.845, 7.176, 16.074], [7.346, 8.302, 21.859], [7.78, 7.448, 16.357], [1.414, 3.538, 11.116], [0.323, 9.803, 12.521], [8.049, 3.137, 16.609], [9.324, 7.495, 15.455], [3.764, 1.498, 13.359], [9.745, 0.166, 10.251], [0.717, 3.589, 16.101], [5.018, 3.07, 16.2], [8.943, 8.971, 13.639], [2.344, 0.037, 14.187], [5.56, 8.93, 17.042], [6.323, 2.397, 11.896], [3.828, 8.819, 16.657], [7.894, 10.003, 15.067], [7.27, 0.315, 18.751], [2.847, 10.353, 16.474], [0.965, 3.856, 17.916], [1.316, 2.174, 15.316], [7.546, 6.039, 17.306], [2.415, 5.044, 13.191], [3.929, 3.964, 15.155], [4.598, 2.517, 12.168], [5.375, 1.34, 16.156], [6.634, 3.633, 15.702]]}, "structure_after_r2SCAN": {"cell_angstrom": [10.5, 10.5, 29.0], "elements": "O O O O O O Si Si Si O O O Si O Si Si Si Si O O O O O Si O O O Si O O Si O O O Si O O O Si O O Si O O O O O Si Si O Si O O O O O Si O O Si O Si O Si Si Si O O Si O O O O Hf Hf O Hf Hf O O Hf O O O Hf O O O O O O O Hf O Hf O O O O O Hf Hf O O O Hf Hf Hf O Hf O Hf O O O Hf O Hf O O O O O Hf O O O O O Hf O O Hf O Hf O O O Hf O O Hf Hf O Ge O O Ge O O O Ge Ge Pa Pa O O Ge O O O O O O O O Ge O O", "tags": "1100110000001101000110000111010110110110110000010000101110000101010101111222211212222121212221212122212221121111211212122121111222121111111122121111111111111111111111111", "positions_angstrom": [[8.885, 7.23, 12.318], [2.787, 5.684, 10.527], [2.245, 6.961, 5.913], [9.739, 0.756, 5.127], [1.859, 0.946, 11.02], [7.471, 10.34, 9.647], [4.377, 3.445, 6.695], [8.325, 4.834, 6.475], [2.793, 5.748, 6.842], [3.972, 4.904, 6.062], [1.731, 2.239, 8.765], [9.006, 8.667, 5.454], [4.448, 9.053, 11.421], [4.767, 6.38, 13.92], [6.05, 4.673, 8.703], [8.468, 0.605, 10.655], [5.438, 9.182, 6.531], [8.047, 7.608, 6.252], [8.058, 1.578, 6.897], [3.885, 2.443, 10.483], [3.989, 7.939, 10.364], [2.16, 9.079, 7.664], [0.265, 2.458, 6.703], [9.608, 6.411, 8.486], [4.755, 3.789, 8.255], [6.952, 3.916, 9.779], [4.454, 8.914, 14.599], [0.715, 10.319, 10.874], [3.973, 8.956, 5.856], [8.319, 4.576, 11.928], [6.451, 1.424, 6.775], [8.587, 2.212, 10.77], [4.304, 6.142, 18.361], [10.213, 9.863, 7.334], [9.301, 5.845, 11.579], [0.367, 5.629, 11.93], [1.187, 9.284, 5.256], [5.415, 5.935, 9.508], [4.087, 4.961, 13.603], [9.506, 5.06, 7.588], [9.252, 6.063, 9.987], [1.833, 5.014, 11.649], [5.422, 9.258, 8.174], [1.712, 4.614, 7.313], [3.032, 2.526, 6.581], [6.487, 8.022, 6.125], [5.645, 2.652, 6.063], [3.89, 6.504, 9.66], [9.346, 2.083, 6.037], [3.34, 6.514, 8.154], [2.411, 8.58, 6.128], [6.914, 4.845, 7.322], [5.624, 8.413, 12.387], [8.411, 7.38, 7.86], [1.049, 9.121, 9.864], [8.254, 10.347, 12.076], [2.278, 2.325, 10.293], [0.404, 7.352, 8.257], [8.251, 6.157, 5.538], [1.647, 2.975, 7.336], [6.047, 0.08, 5.971], [5.459, 7.832, 13.899], [5.942, 1.275, 8.308], [7.536, 3.356, 11.158], [10.173, 9.781, 5.713], [5.927, 10.412, 9.192], [8.738, 3.546, 5.553], [5.034, 10.31, 10.55], [0.667, 8.96, 8.278], [4.834, 4.266, 12.353], [8.269, 8.894, 17.236], [3.21, 9.52, 12.356], [7.784, 3.58, 17.918], [2.4, 4.586, 21.989], [9.397, 4.58, 21.995], [0.648, 0.444, 21.698], [0.654, 7.169, 23.091], [7.605, 8.762, 19.352], [5.817, 9.419, 19.944], [7.651, 5.695, 21.711], [9.643, 0.36, 18.046], [7.651, 0.446, 21.704], [5.903, 6.025, 23.522], [0.633, 3.166, 21.507], [4.15, 1.916, 23.09], [9.093, 7.176, 19.385], [2.398, 0.776, 23.508], [8.668, 1.448, 16.446], [5.897, 3.214, 23.475], [2.008, 9.734, 19.907], [2.408, 8.469, 23.454], [4.167, 8.418, 21.502], [0.645, 1.917, 23.09], [6.467, 7.077, 19.335], [4.158, 7.171, 23.09], [0.691, 6.806, 17.7], [9.404, 8.466, 23.468], [9.686, 3.916, 15.582], [2.404, 6.029, 23.514], [2.392, 3.216, 23.457], [5.904, 9.831, 21.986], [0.526, 8.122, 19.368], [9.4, 0.771, 23.515], [4.153, 0.446, 21.696], [5.908, 8.467, 23.465], [7.541, 2.421, 19.576], [6.936, 0.088, 16.467], [5.903, 4.58, 21.998], [3.756, 9.111, 18.181], [4.381, 3.161, 19.377], [2.396, 4.386, 19.789], [7.837, 5.581, 18.985], [5.895, 0.771, 23.513], [9.537, 1.818, 19.478], [2.956, 7.464, 16.315], [7.648, 1.917, 23.097], [5.676, 1.766, 19.552], [9.399, 9.83, 21.988], [0.657, 9.433, 17.739], [9.406, 6.024, 23.519], [4.158, 3.167, 21.509], [0.784, 1.469, 17.779], [4.155, 5.693, 21.706], [2.348, 0.159, 18.212], [4.492, 3.492, 17.434], [6.187, 4.323, 19.85], [6.959, 7.663, 14.59], [9.391, 3.214, 23.473], [7.646, 3.164, 21.512], [2.402, 9.835, 21.982], [9.485, 9.654, 19.804], [0.65, 5.692, 21.705], [4.472, 7.792, 19.509], [2.702, 1.887, 19.282], [0.841, 2.916, 19.276], [9.302, 4.412, 19.875], [1.19, 9.113, 14.67], [1.392, 5.39, 15.411], [2.436, 5.742, 18.195], [2.335, 7.131, 19.641], [0.648, 8.417, 21.505], [7.656, 7.171, 23.097], [1.028, 7.29, 15.807], [7.657, 8.415, 21.507], [7.964, 7.513, 16.108], [1.565, 3.5, 11.141], [0.406, 9.952, 12.418], [8.295, 3.181, 16.268], [9.51, 7.568, 15.207], [3.901, 1.542, 13.213], [9.94, 0.37, 10.077], [0.944, 3.698, 15.763], [5.27, 3.148, 15.927], [9.083, 9.02, 13.441], [2.422, 0.175, 13.981], [5.799, 8.963, 16.763], [6.452, 2.372, 11.916], [4.05, 8.876, 16.386], [8.016, 10.052, 14.799], [7.556, 0.413, 18.457], [3.075, 10.428, 16.162], [1.26, 3.963, 17.544], [1.5, 2.248, 14.946], [7.782, 6.076, 17.008], [2.565, 5.136, 13.084], [4.139, 3.963, 14.872], [4.722, 2.542, 12.02], [5.591, 1.421, 15.969], [6.872, 3.676, 15.369]]}, "run_times": ["melt and quench of 2 cells with the learned potential PET-MAD, 64 runs (169 atoms): 3,075 to 6,263 s each on 4 vCPUs (AMD EPYC, Intel Xeon).", "r²SCAN relaxation, 128 runs (169 atoms): 196 to 2,552 s each on 16 vCPUs (AMD EPYC, Intel Xeon).", "HSE06 single point, 4 runs (169 atoms): 433 to 587 s each on 16 vCPUs (AMD EPYC)."]}